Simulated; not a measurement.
{"formula": "FeSe2", "space_group": "Pnnm", "property": "the elastic constants, and the bulk, shear and Young's moduli", "method": {"name": "small strains, starting from the crystal as relaxed in PBE", "program": "our DFT code", "run_in": "PBE", "as_run": ["Our DFT code strained the relaxed crystal, in PBE."], "in_general": "The cell is strained slightly along each independent direction, its atoms are relaxed, and the elastic constants are read from the stresses, in the ground state's own method and magnetic order. The moduli are Hill's means for a dense polycrystal at 0 K. They say how a perfect crystal gives at first, and nothing of when it yields or breaks. Our DFT code, VASP or ABINIT gives the forces and stresses, and our own scripts fit the constants to them. Outside our DFT code they also relax the atoms, and they correct VASP's stress for its cutoff."}, "notes": ["Our DFT code strained the relaxed crystal, in PBE."], "values": {"bulk_modulus_in_GPa": 119, "shear_modulus_in_GPa": 93, "Young's_modulus_in_GPa": 221}, "structure": {"cell": {"a": 4.803, "b": 5.777, "c": 3.6}, "sites": [["Fe", "2a", 0, 0, 0], ["Se", "4g", 0.2182, 0.3674, 0]], "relaxed_in": "PBE", "starting_structure": "a measured one from the Crystallography Open Database"}, "notes_on_the_results": {"notes": ["Elastic constants in GPa (atoms relaxed under strains of about 1%, x along a and y in the plane of a and b): C₁₁ = 218, C₁₂ = 43.4, C₁₃ = 83.6, C₂₂ = 289, C₂₃ = 41.7, C₃₃ = 233, C₄₄ = 70.3, C₅₅ = 103, C₆₆ = 112.", "A polycrystal, by Hill's mean: bulk modulus 119 GPa, shear modulus 92.7 GPa, Young's modulus 221 GPa, Poisson's ratio 0.19."]}, "run_times": {"this_calculation": ["Our DFT code, PBE relaxation in a fixed cell for the elastic constants, 6 runs (6 atoms, 3,192 k-points): from 31 s to 93 s (both of those: 3 steps) on 16 vCPUs, summing to 5.0 min."]}}